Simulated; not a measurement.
{"subject": "Segregation of In in place of Al to the Σ5 (310)[001] symmetric tilt boundary of CuAl2 (θ phase)", "series": ["Guests in place of Al at the Σ5 (310)[001] symmetric tilt boundary of CuAl2 (θ phase), in which the guest changes", "In in place of Al at the grain boundaries of CuAl2 (θ phase), in which the boundary changes"], "method": "Plane-wave PAW r²SCAN, at a cutoff of 450 eV, with no spin–orbit coupling, zero-point energy or entropy. The periodic cell has 168 sites and one guest for every 0.91 nm² of the boundary, 9.6 Å from its images. Its size is fixed, and its second boundary, whose atoms are held, is 13.4 Å away. The learned potential PET-MAD proposed forms at the boundary from 66 starts. r²SCAN relaxed 8 of those forms, mostly the likeliest to be lowest. The perfect crystal, in a cell of 96 sites, was searched likewise. Throughout, the perfect crystal included, the guest replaces one Al atom. It may prefer another sort of site, which isn't compared here. A guest beside a vacancy wasn't tried, and a large one may lie lower there. Relaxations ran to 0.015 eV/Å, looser than the program's default, on 4 k-points with a Gaussian smearing of 0.25 eV. Each energy is a single point on 23 k-points, at a smearing of 0.15 eV, with a search for lower electronic states, extrapolated to no smearing. In those the program solves a few k-points and interpolates to the rest, which isn't its default, and the search's trials take a coarser mesh. The other cells' meshes are about as dense. The other methods are such single points on r²SCAN's lowest structures, scaled to their own volume of CuAl2: PBEsol (360 eV, lengths × 1.0011) and RPBE (360 eV, lengths × 1.0199). Neighbours are an element's atoms up to 1.25 times as far as its nearest. A Bader charge is left out where the program warned that the basins are ill-defined. A segregation energy is a form's energy less that of the guest's lowest form in the perfect crystal, so a negative one means that the boundary binds it. Whether the guest would dissolve or precipitate isn't tested.", "known_errors": "In our tests on 6 cases in conducting compounds, twice the area moved the lowest segregation energy by 0.03 eV on average (3% of the mean size, and at most 0.05 eV), and the change in the work of separation by 0.02 eV on average (2% of the mean size, and at most 0.03 eV). Harder searches on other potentials found a form over 0.05 eV lower, in the bulk or at the boundary, in 1 of 20 random cases, and on the faces in 1 of 20. The wider cells were of NiAl, RuAl and TiN, the searches were in those, ZrN and TaN, and neither had a silicide or an antisite.", "lab_check": "Too few measurements could be compared to pass or fail our segregation energies in conducting compounds. Against the only one, a loosely measured free energy in NiAl, r²SCAN bound the guest too strongly, by 438% of the measured size.", "clean_boundary": {"method": "r²SCAN", "crystal": "θ phase", "sigma": 5, "disorientation_deg": 36.87, "energy_J_m2": 0.273, "excess_volume_A": 0.07, "work_of_separation_J_m2": 2.49, "roomiest_hole_radius_A": 1.96, "roomiest_hole_radius_in_the_bulk_A": 1.85, "repeat_in_coincidence_cells": 1, "found_by": "A search of 829 trials on interatomic potentials, ranked by the learned PET-MAD, varied the grains' slide, the boundary's number of atoms and its repeat, at the crystal's composition. r²SCAN relaxed the lowest candidates, and this is the lowest of those that ended soundly, or the simplest that ties with it."}, "in_the_perfect_crystal": [{"form": "in place of Al", "r²SCAN": {"site_without_the_guest": {"neighbours": "4 Cu at a mean 2.56 Å and 11 Al at a mean 3.04 Å", "Voronoi_volume_A3": 15.6}, "guest_to_neighbours_A": {"Cu": [2.65, 2.65, 2.65, 2.65], "Al": [2.78, 2.97, 2.97, 3.06, 3.07, 3.07, 3.07, 3.2, 3.2, 3.3, 3.3]}, "guest_Voronoi_volume_A3": 16.7, "largest_move_of_the_host_A": 0.18, "guest_Bader_charge_e": -0.09}}], "at_the_boundary": [{"form": "in place of Al, on the plane (the roomiest site)", "such_places_per_nm2": 2.2, "r²SCAN": {"site_without_the_guest": {"neighbours": "7 Al at a mean 2.88 Å and 4 Cu at a mean 2.83 Å", "Voronoi_volume_A3": 17.2}, "guest_to_neighbours_A": {"Al": [2.79, 2.79, 2.93, 2.93, 3.06, 3.07, 3.11, 3.35, 3.35, 3.36, 3.36], "Cu": [2.92, 2.92, 2.92, 2.92]}, "guest_Voronoi_volume_A3": 18.5, "largest_move_of_the_host_A": 0.16, "guest_Bader_charge_e": -0.14, "segregation_energy_eV": -0.35}}, {"form": "in place of Al, on the plane", "such_places_per_nm2": 2.2, "r²SCAN": {"site_without_the_guest": {"neighbours": "6 Cu at a mean 2.66 Å and 11 Al at a mean 3.20 Å", "Voronoi_volume_A3": 16.2}, "guest_to_neighbours_A": {"Cu": [2.67, 2.67, 2.74, 2.74, 2.75, 2.75], "Al": [3.07, 3.07, 3.07, 3.07, 3.08, 3.09, 3.09, 3.47, 3.48, 3.54, 3.54]}, "guest_Voronoi_volume_A3": 17.1, "largest_move_of_the_host_A": 0.11, "guest_Bader_charge_e": 0.26, "segregation_energy_eV": -0.24}}, {"form": "in place of Al, 1.6 Å from the plane", "such_places_per_nm2": 4.39, "r²SCAN": {"site_without_the_guest": {"neighbours": "4 Cu at a mean 2.53 Å and 11 Al at a mean 3.10 Å", "Voronoi_volume_A3": 16.0}, "guest_to_neighbours_A": {"Cu": [2.63, 2.63, 2.64, 2.64], "Al": [2.83, 3.08, 3.08, 3.1, 3.1, 3.11, 3.12, 3.24, 3.27, 3.28, 3.38]}, "guest_Voronoi_volume_A3": 17.3, "largest_move_of_the_host_A": 0.16, "guest_Bader_charge_e": 0.02, "segregation_energy_eV": -0.14}}, {"form": "in place of Al, 1.5 Å from the plane", "such_places_per_nm2": 4.39, "r²SCAN": {"site_without_the_guest": {"neighbours": "4 Cu at a mean 2.59 Å and 11 Al at a mean 3.04 Å", "Voronoi_volume_A3": 15.9}, "guest_to_neighbours_A": {"Cu": [2.68, 2.68, 2.73, 2.73], "Al": [2.92, 2.92, 2.93, 3.01, 3.01, 3.08, 3.09, 3.1, 3.24, 3.38, 3.39]}, "guest_Voronoi_volume_A3": 17.3, "largest_move_of_the_host_A": 0.36, "guest_Bader_charge_e": 0.0, "segregation_energy_eV": -0.11}}, {"form": "in place of Al, 2.2 Å from the plane", "such_places_per_nm2": 4.39, "r²SCAN": {"site_without_the_guest": {"neighbours": "4 Cu at a mean 2.56 Å and 10 Al at a mean 3.02 Å", "Voronoi_volume_A3": 15.7}, "guest_to_neighbours_A": {"Cu": [2.66, 2.66, 2.68, 2.68], "Al": [2.77, 3.02, 3.02, 3.06, 3.07, 3.07, 3.07, 3.1, 3.24, 3.41, 3.44]}, "guest_Voronoi_volume_A3": 17.1, "largest_move_of_the_host_A": 0.22, "guest_Bader_charge_e": -0.06, "segregation_energy_eV": -0.07}}, {"form": "in place of Al, 3.5 Å from the plane", "such_places_per_nm2": 4.39, "r²SCAN": {"site_without_the_guest": {"neighbours": "4 Cu at a mean 2.53 Å and 10 Al at a mean 3.03 Å", "Voronoi_volume_A3": 15.6}, "guest_to_neighbours_A": {"Cu": [2.62, 2.62, 2.65, 2.66], "Al": [2.76, 2.98, 2.98, 3.05, 3.05, 3.09, 3.09, 3.21, 3.31, 3.32]}, "guest_Voronoi_volume_A3": 16.9, "largest_move_of_the_host_A": 0.19, "guest_Bader_charge_e": -0.09, "segregation_energy_eV": -0.01}}, {"form": "in place of Al, on the plane (the tightest site)", "such_places_per_nm2": 2.2, "r²SCAN": {"site_without_the_guest": {"neighbours": "4 Cu at a mean 2.38 Å and 9 Al at a mean 2.93 Å", "Voronoi_volume_A3": 13.7}, "guest_to_neighbours_A": {"Cu": [2.54, 2.54, 2.54, 2.54], "Al": [2.79, 2.79, 2.83, 2.84, 2.84, 3.18, 3.2, 3.44, 3.44]}, "guest_Voronoi_volume_A3": 15.6, "largest_move_of_the_host_A": 0.43, "guest_Bader_charge_e": -0.3, "segregation_energy_eV": 0.49}}], "lowest_form": {"segregation_energy_eV": {"r²SCAN": -0.35, "PBEsol": -0.32, "RPBE": -0.33}, "agreement": "The methods agree on the sign. In r²SCAN, PBEsol and RPBE the boundary binds the guest. They span 0.03 eV, or 9% of the largest."}, "cohesion": {"method": "The cell is parted at a cut whose work is within 3% of the least that was found for the clean boundary, by 13 Å of vacuum, with a dipole correction, and relaxed. The change in the work of separation is the guest's energy on the faces less that in its lowest form at the boundary (Rice and Wang's measure), so a positive one strengthens it and a negative one embrittles it. This is ideal brittle parting, with no plasticity, and it matters only as far as the guest gathers there. r²SCAN relaxed 5 of the potential's forms on the faces.", "lab_check": "Too few measurements could be compared to pass or fail our changes to cohesion in conducting compounds. r²SCAN had the right sign for 0 of 2 guests that mechanical tests find to strengthen NiAl's boundaries, or for 2 of 2 with the guest left where the cut finds it. No other compound was checked.", "with_the_guest_in_its_lowest_form_on_or_just_under_either_face": {"form": "in place of Al, 0.4 Å beyond the outermost plane of a face that ends in Al and Cu", "r²SCAN": {"site_without_the_guest": {"neighbours": "2 Cu at a mean 2.58 Å and 4 Al at a mean 2.70 Å"}, "guest_off_that_site_A": 0.68, "guest_to_neighbours_A": {"Al": [2.89, 2.89, 3.21, 3.22, 3.24, 3.44, 3.46], "Cu": [2.9, 2.9]}, "largest_move_of_the_host_A": 0.1, "guest_Bader_charge_e": -0.04, "change_in_work_function_eV": 0.01, "segregation_energy_eV": -0.95}, "change_in_work_of_separation_eV_per_guest": {"r²SCAN": -0.6, "PBEsol": -0.58, "RPBE": -0.63}, "at_this_coverage": {"r²SCAN": {"J_m2": -0.11, "percent_of_the_clean_work": -4.2}}, "agreement": "The methods agree on the sign. In r²SCAN, PBEsol and RPBE it lowers the work of separation of the boundary. They span 0.05 eV, or 8% of the largest."}, "with_the_guest_left_where_that_cut_finds_it": {"form": "1.1 Å beyond the outermost plane of a face that ends in Al and Cu, with one Al site left empty on the other face", "r²SCAN": {"site_without_the_guest": {"neighbours": "2 Cu at a mean 2.57 Å and 8 Al at a mean 2.93 Å"}, "guest_to_neighbours_A": {"Cu": [2.67, 2.68], "Al": [2.78, 3.0, 3.0, 3.1]}, "largest_move_of_the_host_A": 0.25, "change_in_work_function_eV": -0.2, "segregation_energy_eV": -0.82}, "change_in_work_of_separation_eV_per_guest": {"r²SCAN": -0.47, "PBEsol": -0.29, "RPBE": -0.39}, "at_this_coverage": {"r²SCAN": {"J_m2": -0.08, "percent_of_the_clean_work": -3.3}}, "agreement": "The methods agree on the sign. In r²SCAN, PBEsol and RPBE it lowers the work of this parting, which isn't the easiest. They span 0.18 eV, or 38% of the largest."}}, "structure": {"about": "The lowest form at the boundary, relaxed in r²SCAN, in Å, from the guest outwards. The boundary is normal to z.", "cell": [[9.599, 0.0, 0.0], [-2.4, 9.489, 0.0], [0.0, 0.0, 26.702]], "atoms": "In 0.00 0.00 0.00; Al -2.44 1.36 0.00; Al 2.42 1.39 0.00; Cu 1.17 1.75 2.02; Cu 1.18 1.75 -2.02; Cu -1.19 1.75 2.02; Cu -1.19 1.75 -2.02; Al 0.00 -2.47 -1.57; Al -0.01 -2.47 1.57; Al 2.43 -1.86 0.00; Al -2.44 -1.86 0.00; Al -0.01 3.11 -0.01; Al 2.42 -0.47 2.27; Al 2.42 -0.47 -2.27; Al -2.43 -0.47 2.27; Al -2.43 -0.48 -2.27; Al -0.01 0.17 3.63; Al 0.00 0.17 -3.63; Cu 1.20 -4.09 0.00; Cu -1.22 -4.10 0.00; Cu 1.20 -2.08 3.79; Cu -1.20 -2.09 3.79; Cu 3.62 1.73 2.01; Cu 1.20 -2.08 -3.79; Cu -1.20 -2.09 -3.79; Cu 3.63 1.73 -2.01; Cu -3.64 1.73 -2.02; Cu -3.64 1.73 2.01; Al -4.82 0.09 0.00; Al 0.00 3.37 3.54; Al 0.00 3.37 -3.54; Al -2.41 3.93 1.66; Al -2.41 3.93 -1.66; Al 2.40 3.93 1.66; Al 2.40 3.93 -1.67; Al 2.42 -3.75 2.25; Al 2.42 -3.75 -2.26; Al -2.43 -3.75 2.25; Al -2.43 -3.75 -2.26; Al 2.40 1.98 4.24; Al -2.41 1.98 4.24; Al 2.40 1.98 -4.24; Al -2.40 1.98 -4.24; Cu 3.60 -4.08 0.00; Cu -3.61 -4.08 0.00; Al 4.80 -2.33 1.53; Al 4.80 -2.33 -1.53; Cu 3.60 -2.09 3.80; Cu -3.61 -2.09 3.80; Cu 3.61 -2.09 -3.81; Cu -3.61 -2.09 -3.81; Al -4.81 3.08 0.00; Al -2.39 -0.46 5.38; Al -2.39 -0.46 -5.39; Al 2.41 -0.46 5.38; Al 2.41 -0.46 -5.39; Al 0.00 -4.32 4.09; Al 0.00 -4.32 -4.10; Al -4.80 0.17 -3.64; Al -4.81 0.17 3.64; Al 0.01 1.40 6.01; Al 0.01 1.40 -6.02; Al 0.01 -1.81 6.05; Al 0.01 -1.81 -6.06; Al -4.80 3.36 -3.54; Al -4.81 3.36 3.54; Cu -1.20 3.65 5.75; Cu -1.20 3.65 -5.75; Cu 1.20 3.65 5.75; Cu 1.21 3.65 -5.76; Al 2.40 -3.61 5.47; Al -2.40 -3.61 5.47; Al -2.40 -3.61 -5.48; Al 2.40 -3.61 -5.48; Al 4.80 -4.32 4.10; Al 4.80 -4.32 -4.10; Cu -3.60 3.65 5.75; Cu 3.60 3.65 5.75; Cu -3.59 3.65 -5.75; Cu 3.60 3.65 -5.75; Cu -1.18 -0.18 7.62; Cu 1.22 -0.18 7.62; Cu -1.18 -0.18 -7.63; Cu 1.22 -0.18 -7.62; Al -4.79 1.40 6.01; Al -4.79 1.40 -6.02; Al 4.81 -1.81 6.06; Al 4.81 -1.81 -6.07; Al -2.39 2.07 7.35; Al -2.39 2.07 -7.36; Al 2.41 2.07 7.36; Al 2.41 2.07 -7.36; Cu -3.58 -0.18 7.62; Al 0.01 -4.21 7.30; Cu -3.58 -0.18 -7.63; Al 0.01 -4.21 -7.31; Cu 3.62 -0.18 7.62; Cu 3.62 -0.18 -7.63; Al -2.38 -2.41 7.89; Al -2.38 -2.41 -7.90; Al 2.42 -2.41 7.89; Al 2.42 -2.41 -7.90; Al 0.01 3.93 7.98; Al 0.01 3.93 -7.98; Al 0.02 1.49 9.13; Al 0.02 1.49 -9.14; Al 0.02 -1.70 9.27; Al 0.02 -1.70 -9.28; Al 4.81 -4.21 7.31; Al 4.81 -4.21 -7.31; Al -4.79 3.93 7.98; Al -4.79 3.93 -7.98; Al -2.38 0.11 9.83; Al -2.38 0.11 -9.84; Al 2.42 0.11 9.83; Al 2.42 0.11 -9.84; Cu -1.17 -3.93 9.56; Cu 1.22 -3.93 9.56; Cu -1.17 -3.93 -9.57; Al -4.78 1.49 9.13; Cu 1.22 -3.93 -9.57; Al -4.78 1.49 -9.14; Al -2.37 3.30 9.73; Al -2.38 3.30 -9.74; Al 2.43 3.30 9.73; Al 2.42 3.30 -9.74; Al 4.82 -1.70 9.27; Al 4.82 -1.70 -9.28; Cu -3.58 -3.93 9.56; Cu -3.58 -3.93 -9.57; Cu 3.63 -3.93 9.56; Cu 3.63 -3.93 -9.57; Cu -1.20 1.74 11.36; Cu 1.25 1.74 11.36; Cu -1.20 1.74 -11.37; Cu 1.25 1.74 -11.37; Al -2.37 -2.28 11.10; Al -2.37 -2.28 -11.11; Al 2.43 -2.28 11.10; Al 2.43 -2.28 -11.11; Al 0.03 -0.45 11.71; Al 0.03 -0.45 -11.71; Al 0.03 3.94 11.08; Al 0.03 3.94 -11.08; Cu -3.55 1.74 11.36; Cu -3.55 1.74 -11.37; Cu 3.60 1.74 11.36; Cu 3.60 1.74 -11.37; Al 0.03 -3.69 11.83; Al 0.03 -3.69 -11.84; Al 4.83 -0.45 11.71; Al 4.83 -0.45 -11.71; Al -4.77 3.94 11.08; Al -4.77 3.94 -11.08; Al 4.83 -3.69 11.83; Al 4.83 -3.69 -11.84; Al 0.03 2.22 13.35; Cu -1.18 -1.95 13.35; Cu 1.23 -1.95 13.35; Al -2.37 0.39 13.35; Al 2.43 0.39 13.35; Cu -3.57 -1.95 13.35; Cu 3.62 -1.95 13.35; Al -2.37 3.38 13.35; Al 2.43 3.38 13.35; Al -2.37 -4.19 13.35; Al 2.43 -4.19 13.35; Al -4.77 2.22 13.35"}, "run_times": ["relaxations with the learned potential PET-MAD, which propose the guest's sites, 3 runs (96 to 168 atoms): 56 to 198 s each on 16 vCPUs (AMD EPYC, Intel Xeon).", "r²SCAN relaxation, 22 runs (96 to 168 atoms): 84 to 698 s each on 8 vCPUs (AMD EPYC, AMD EPYC 9755, Intel Xeon, Intel Xeon 6975P-C).", "r²SCAN single point, with a search for lower electronic states, in the DFT code, 2 runs (96 atoms): 375 to 404 s each on 8 vCPUs (AMD EPYC, Intel Xeon).", "PBEsol stresses of the perfect crystal, for its lattice, in the DFT code (6 atoms): 51 s on 16 vCPUs (AMD EPYC).", "PBEsol single point, with a search for lower electronic states, in the DFT code, 2 runs (96 atoms): 101 to 158 s each on 8 vCPUs (AMD EPYC).", "RPBE stresses of the perfect crystal, for its lattice, in the DFT code (6 atoms): 49 s on 16 vCPUs (AMD EPYC).", "RPBE single point, with a search for lower electronic states, in the DFT code, 2 runs (96 atoms): 111 to 138 s each on 8 vCPUs (AMD EPYC).", "r²SCAN single point, with a search for lower electronic states, in the DFT code, 2 runs (168 atoms): 719 to 861 s each on 16 vCPUs (AMD EPYC, Intel Xeon).", "r²SCAN single point, with a search for lower electronic states, in the DFT code, 10 runs (168 atoms): 30 to 53 s each on one H100.", "PBEsol single point, with a search for lower electronic states, in the DFT code, 3 runs (168 atoms): 178 to 584 s each on 16 vCPUs (AMD EPYC, AMD EPYC 9755, AMD EPYC 9R45).", "RPBE single point, with a search for lower electronic states, in the DFT code, 3 runs (168 atoms): 336 to 657 s each on 16 vCPUs (AMD EPYC, Intel Xeon 6975P-C, Intel Xeon Platinum 8488C).", "PBEsol single point, with a search for lower electronic states, in the DFT code, 2 runs (168 atoms): 25 to 31 s each on one H100.", "RPBE single point, with a search for lower electronic states, in the DFT code, 2 runs (168 atoms): 24 to 25 s each on one H100."]}